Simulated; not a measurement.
{"formula": "Pt3Ge", "space_group": "I4/mcm", "property": "Bader charges", "method": {"name": "r²SCAN, with Bader's analysis of the density", "program": "our DFT code", "known_error": "In our tests on over 100 crystals, our DFT code's and VASP's mean charges of an element differed by 0.01 e in the median, and by about 0.3 e at most, in perchlorates, where our DFT code's match a calculation with all the electrons."}, "notes": ["A Bader charge is not an oxidation state: in a salt it's usually smaller, and in an alloy it also counts how the atoms share the space.", "Our own script averages the atoms' charges, and gives any maximum of the density on a bond between two like atoms of a non-metal or metalloid to those atoms.", "Electrons between the atoms, as in an electride, count as an atom's unless the density has a maximum there.", "The values leave out spin–orbit coupling.", "The remaining notes are on the crystal's structure and ground state.", "A real form can lie above another if it is made at high pressure or temperature. DFT can also misrank two forms, as r²SCAN puts rutile above anatase, and hcp Co above bcc."], "caution": "The crystal's structure or ground state is in some doubt; see the notes after the results.", "values": {"mean_charges_e": {"Pt": -0.3, "Ge": 0.89}, "mean_basin_volumes_Å3": {"Pt": 16.6, "Ge": 11.2}}, "structure": {"cell": {"a": 5.531, "c": 7.989}, "sites": [["Pt", "4a", 0, 0, 0.25], ["Pt", "8h", 0.1914, 0.6914, 0], ["Ge", "4b", 0, 0.5, 0.25]], "relaxed_in": "r²SCAN", "starting_structure": "a calculated one from the Materials Project"}, "ground_state": {"method": "r²SCAN", "program": "our DFT code", "energy_above_hull_meV_per_atom": 13, "magnetic_order": "none"}, "notes_on_the_results": {"notes": ["The remaining notes are on the crystal's structure and ground state.", "Another structure of this formula, one built by analogy with a form of Pt₃Si, in space group C2/m, lies 11 meV per atom below the crystal.", "Spin–orbit coupling takes the ground state's density of states at the Fermi level from 0.17 to 0.20 per eV per atom."]}, "run_times": {"this_property": ["Our DFT code, r²SCAN single point with Bader charges (8 atoms, 9×9×9 k-mesh): 13 s on 4 vCPUs (AMD EPYC)."]}}